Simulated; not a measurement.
{"formula": "Ag8Zn", "space_group": "I4/mmm", "property": "optical response and colour of a metal", "method": {"name": "r²SCAN", "program": "dft", "known_error": "In our tests on 21 metals, its reflectance near 633 nm missed the measured one by 4 percentage points in the median, but by 19 to 28 in copper, TiN and AuAl₂, and in an earlier test by 38 in VN."}, "notes": ["The spectrum is that of independent particles, without local fields or spin–orbit coupling. The free electrons' damping isn't calculated, but taken as 0.1 eV. The transitions between bands are smeared by 0.1 eV, and their lifetimes, which would smooth peaks and dips, are left out.", "A reflectance is a flat surface's at normal incidence, and the colour is that of its mirror reflection in daylight. They and ε are means over polarisations. The film is free-standing and has that mean ε, and the sunlight is AM1.5G. The sphere is far smaller than the wavelength, and a value for a range is a mean over photon energy.", "r²SCAN puts the filled d bands of Ag too high, so any transitions from them begin too low, in a true metal by some tenths of an eV.", "The lowest plasmon is taken as the first energy at which ε₁ rises through zero with an ε₂ under 2, or under 5 if that zero is sharp."], "caution": "The crystal's structure or ground state is in some doubt; see the notes after the results.", "structure": {"cell": {"a": 9.637, "c": 3.294}, "sites": [["Ag", "8h", 0.3386, 0.3386, 0], ["Ag", "8i", 0.3338, 0, 0], ["Zn", "2a", 0, 0, 0]], "relaxed_in": "r²SCAN", "starting_structure": "a calculated one from the Alexandria database"}, "values": {"unscreened_plasma_energy_of_free_electrons_eV": 8.39, "least_unscreened_plasma_energy_over_polarisations_eV": 8.19, "polarisation_of_plasmon_and_onset": "none, as they are those of the mean ε", "lowest_plasmon_eV": null, "interband_onset_eV": null, "reflectance_percent": {"450 nm": 93, "550 nm": 95, "633 nm": 96, "650 nm": 96}, "permittivity_at_633_nm": {"ε1": -20, "ε2": 1.9}, "interband_ε2": {"0.5 eV": 67, "0.75 eV": 21, "1 eV": 8.0, "1.25 eV": 3.8, "1.5 eV": 2.1, "2 eV": 0.88, "3 eV": 0.45, "5 eV": 3.7}, "plasmonic_quality_−ε1/ε2_at_633_nm": 10, "colour_CIELAB": {"L*": 98, "a*": 0, "b*": 2, "C*": 2}, "sunlight_absorbed_by_an_opaque_piece_percent": 7, "daylight_through_a_10_nm_film_percent": 53, "width_of_hyperbolic_range_eV": 0.0, "absorption_of_a_small_sphere_in_water_um2_per_um3": {"400 to 700 nm": 47, "700 to 1350 nm": 0.48}, "mean_interband_ε2_from_800_to_2500_nm": 14}, "ground_state": {"method": "r²SCAN", "program": "dft", "energy_above_hull_meV_per_atom": 34, "magnetic_order": "none"}, "notes_on_the_results": {"notes": ["The free electrons' plasma energy is 8.39 eV (8.5 across c and 8.2 along c). The mean ε₁ first rises through zero at 3.53 eV, but with an ε₂ of 2.8 that is too damped to count as a plasmon. With such a loss a zero counts only if its width is under a fifth of its energy, and this one's width is 1.27 eV. The mean ε has no plasmon up to 22 eV.", "Up to 8 eV, the mean ε₂ of the transitions between bands has a local peak of 4.8 at 4.0 eV. It is already over 1 at 0.3 eV, the lowest energy that is looked at, so no onset is given. But it falls under 1 higher up. Counting only energies below 5 eV, it stays there longest from 1.92 eV, and that stretch ends at 3.20 eV.", "Between 0.5 and 5 eV, a small sphere of it in water absorbs with its most prominent peak at 3.06 eV, where its cross-section for each volume is 366 μm² per μm³ and ε is −3.7 + 0.74i for the polarisation that absorbs most. The sphere's plasmon needs ε₁ near −3.5 and a small ε₂.", "From 3.53 eV to 3.64 eV, ε₁ is negative for one polarisation and positive for another, and that is the widest of several such stretches. But to count as hyperbolic it has to be larger in size than ε₂ in both, and no such range is 0.05 eV wide. Within that stretch it comes nearest at 3.54 eV, where ε is 0.11 + 2.6i across c and −0.13 + 3.2i along c.", "The remaining notes are on the crystal's structure and ground state.", "Another structure of this formula, one from Alexandria in space group I4/mmm too, with much the same sites, lies 25 meV per atom below the crystal."]}, "run_times": {"this_property": ["r²SCAN single point with independent-particle optics (9 atoms, 375 k-points, 130 bands, k·p interpolation between the k-points): 2.1 min on 4 vCPUs (Intel Xeon)."]}}